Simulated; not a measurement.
{"material": "amorphous Sb₄₆Ge₁₃Se₄₁", "nominal_atomic_percent": {"Ge": 13.0, "Sb": 46.0, "Se": 41.0}, "how_its_cells_were_made": "A learned potential (a NEP) cooled 6 melts of about 100 atoms (starting temperature 1200 K) at 0.7 K/ps, under 0.3 GPa, and another, PET-MAD, annealed them. VASP, in r²SCAN+rVV10 without spin, then relaxed each glass's atoms and volume at 0 K. The melts were cooled under a load, which was chosen to bring six trial glasses near their measured densities. So fast a quench leaves more disorder than a real glass has, and the composition may really crystallise or unmix.", "cell": "Number 5 of 6. One cell's values scatter about the glass's.", "atoms_in_the_cell": {"Ge": 13, "Sb": 46, "Se": 41}, "structure": {"method": "A learned potential's quench, last relaxed in r²SCAN+rVV10 by our DFT code.", "cubic_cell_side_angstrom": 14.435, "positions_angstrom": {"Ge": [[11.79, 13.31, 8.92], [9.97, 5.59, 4.48], [9.52, 3.62, 3.06], [1.18, 1.14, 1.09], [1.31, 13.42, 3.76], [7.04, 6.04, 2.17], [8.72, 14.42, 2.99], [10.59, 3.4, 12.47], [13.21, 0.36, 5.15], [7.6, 12.86, 0.17], [12.83, 0.1, 10.89], [9.63, 1.29, 6.07], [1.28, 8.65, 7.58]], "Sb": [[12.1, 9.68, 5.17], [8.13, 14.08, 7.65], [0.47, 12.29, 13.43], [1.59, 8.49, 11.77], [0.1, 4.32, 13.58], [11.22, 7.47, 1.47], [3.28, 7.31, 0.73], [7.86, 3.56, 9.72], [9.31, 8.62, 13.91], [13.67, 7.96, 14.31], [12.37, 13.72, 13.43], [9.35, 7.57, 9.27], [7.07, 2.92, 12.39], [12.56, 6.35, 4.42], [1.38, 2.96, 9.1], [7.05, 10.24, 12.07], [13.06, 3.44, 4.47], [8.32, 10.25, 9.45], [13.52, 10.61, 0.85], [11.9, 10.58, 10.84], [3.41, 1.74, 12.81], [3.38, 10.48, 5.07], [11.96, 7.74, 10.59], [11.22, 11.0, 13.57], [5.37, 5.26, 9.18], [4.53, 6.75, 5.28], [10.28, 11.32, 6.72], [11.82, 4.56, 0.16], [14.01, 4.65, 10.7], [7.98, 10.55, 5.17], [11.98, 2.66, 10.34], [6.2, 9.8, 7.48], [0.69, 13.29, 8.2], [0.3, 10.93, 10.92], [3.25, 5.6, 12.73], [9.81, 8.44, 6.51], [5.1, 13.71, 2.7], [4.44, 0.37, 9.42], [11.27, 3.25, 6.9], [13.04, 8.56, 8.03], [4.54, 11.49, 11.43], [11.67, 2.41, 2.11], [2.14, 1.45, 4.74], [1.87, 4.84, 6.86], [8.03, 9.84, 1.78], [3.92, 9.04, 10.06]], "Se": [[8.22, 4.23, 1.17], [13.32, 0.81, 7.6], [9.06, 5.11, 11.72], [9.44, 12.25, 1.52], [8.41, 7.23, 3.69], [9.75, 0.06, 9.64], [10.98, 9.81, 2.84], [0.09, 1.71, 13.48], [7.08, 13.19, 4.57], [5.28, 5.08, 3.41], [5.96, 11.24, 0.71], [4.34, 4.09, 6.63], [0.82, 6.97, 1.69], [5.69, 0.59, 12.09], [0.85, 0.03, 10.61], [2.54, 11.6, 2.83], [1.47, 8.67, 5.2], [2.55, 10.53, 8.29], [2.85, 14.17, 7.1], [6.55, 7.18, 7.0], [14.19, 12.45, 5.28], [2.83, 9.51, 13.84], [5.55, 12.44, 9.19], [6.33, 1.54, 8.02], [10.86, 13.98, 4.93], [5.03, 9.0, 3.74], [1.4, 2.93, 2.54], [6.57, 7.53, 0.43], [14.19, 13.93, 2.01], [4.64, 1.38, 4.17], [3.2, 0.04, 0.43], [6.84, 0.55, 1.1], [8.07, 2.25, 4.44], [3.72, 3.33, 10.22], [9.21, 1.53, 13.08], [13.09, 6.15, 7.02], [4.22, 3.72, 14.29], [5.37, 6.67, 11.65], [2.36, 6.74, 8.59], [8.23, 12.59, 12.32], [9.28, 4.93, 6.66]]}}, "density": {"method": "The volume that VASP's r²SCAN+rVV10 gave after the learned potential's quench.", "known_error": "It was about 4% under the measured density in 32 chalcogenide glasses and films.", "g_per_cm3": 5.4}, "thermal_conductivity": {"method": "Calculated by the harmonic theory of Allen and Feldman, in r²SCAN+rVV10 without spin, by our plane-wave PAW DFT code. That relaxed the cell's atoms again at its volume, to 0.003 eV/Å, and found its force constants by perturbation theory, at 300 eV and Γ. They were interpolated to 4×4×4 wavevectors, with the long-ranged forces of the Born charges. A mode's diffusivity sums its couplings to the others by the heat flux, and we gave that sum's delta function a Gaussian's standard deviation of 0.34 meV, which is four spacings of the lower half of the modes. The modes have Bose–Einstein statistics, and the structure is frozen at every temperature. Anharmonicity, the long free paths of sound waves, any electrons' heat and a film's interfaces are left out.", "known_error": "It usually reads low, and it failed its check on changes. For about 35 chalcogenide glasses and films at room temperature, it gave a median of about 0.75 of the measured value, and 0.6 to 1.15 for eight in ten. Most bulk selenides read about 0.7, as did Ge₂Sb₂Te₅, the best-measured film, while one laboratory's films and two Te-rich glasses mostly read high. It followed the changes among bulk Ge–Ga–Se glasses, but among like tellurides it did worse than assuming none. Other temperatures are unchecked, and many such glasses soften or crystallise below 600 K.", "at_300_k_w_per_m_k": 0.163, "along_x_y_and_z_at_300_k_w_per_m_k": [0.17, 0.154, 0.165], "by_temperature_w_per_m_k": {"100 K": 0.15, "150 K": 0.158, "200 K": 0.161, "250 K": 0.162, "300 K": 0.163, "400 K": 0.164, "500 K": 0.164, "600 K": 0.164}}, "dielectric_response": {"method": "Perturbation theory in r²SCAN+rVV10 by our DFT code, on one shifted k-point, with the ions' part from the harmonic modes at Γ. One soft mode can dominate that part in a cell.", "known_error": "These weren't checked against measurements, and defect levels in a quenched cell's gap can inflate them. In 99 chalcogenide cells the electronic constant was a median 6% above that of a method in VASP, and the static one 9%. In this cell, the program warned that the k-points may be too few for this response.", "electronic_dielectric_constant": 15.6, "static_dielectric_constant": 32.0, "mean_born_charges_e": {"Ge": 2.13, "Sb": 1.47, "Se": -2.32}}, "run_times": ["r²SCAN+rVV10 relaxation, perturbation theory with a field and Allen–Feldman sums in our DFT code (100 atoms): 1,045 s on 16 vCPUs (AMD EPYC)."]}